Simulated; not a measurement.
{"formula": "MgAl2", "space_group": "I4_1/amd", "property": "Bader charges", "method": {"name": "r²SCAN, with Bader's analysis of the density", "program": "our DFT code", "known_error": "In our tests on over 100 crystals, our DFT code's and VASP's mean charges of an element differed by 0.01 e in the median, and by about 0.3 e at most, in perchlorates, where our DFT code's match a calculation with all the electrons."}, "notes": ["Sites are numbered by element in the order of the structure's list, and are given only where an element's atoms differ by 0.05 e or more.", "A Bader charge is not an oxidation state: in a salt it's usually smaller, and in an alloy it also counts how the atoms share the space.", "Our own script averages the atoms' charges, and gives any maximum of the density on a bond between two like atoms of a non-metal or metalloid to those atoms.", "Electrons between the atoms, as in an electride, count as an atom's unless the density has a maximum there.", "The remaining notes are on the crystal's structure and ground state.", "A real form can lie above another if it is made at high pressure or temperature. DFT can also misrank two forms, as r²SCAN puts rutile above anatase, and hcp Co above bcc."], "caution": "The crystal's structure or ground state is in some doubt; see the notes after the results.", "values": {"mean_charges_e": {"Mg": 1.51, "Al": -0.76}, "charges_of_unlike_sites_e": {"Al1": -0.52, "Al2": -1.0}, "mean_basin_volumes_Å3": {"Mg": 6.3, "Al": 23.6}}, "structure": {"origin_choice": 2, "cell": {"a": 4.142, "c": 24.957}, "sites": [["Mg", "8e", 0, 0.25, 0.2932], ["Al", "8e", 0, 0.25, 0.1255], ["Al", "8e", 0, 0.25, 0.7931]], "relaxed_in": "r²SCAN", "starting_structure": "a calculated one from the Materials Project"}, "ground_state": {"method": "r²SCAN", "program": "our DFT code", "energy_above_hull_meV_per_atom": 35, "magnetic_order": "none"}, "notes_on_the_results": {"notes": ["The remaining notes are on the crystal's structure and ground state.", "The crystal lies 35 meV per atom above another structure of this formula, one from the Materials Project in space group P6_3/mmc."]}, "run_times": {"this_property": ["Our DFT code, r²SCAN single point with Bader charges (12 atoms, 400 k-points): 18 s on 4 vCPUs (Intel Xeon)."]}}